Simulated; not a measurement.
{"property": "capture of carriers at a defect's level", "host": "hexagonal La₂O₃", "formula": "La2O3", "space_group": "P-3m1", "defect": "an interstitial O", "symbol": "O_i", "level": "(-1/-2)", "series": ["Capture at the levels of O_i in hexagonal La₂O₃", "Capture at the (-1/-2) level of O_i in hexagonal La₂O₃, alone and with a neighbouring defect", "Capture at the (-1/-2) level of interstitials in hexagonal La₂O₃", "Capture at the (-1/-2) level of interstitial O, in several hosts"], "method": "Every value is calculated by DFT, and not measured, in our plane-wave PAW DFT code. Each is under its method's name: the screened hybrid HSE06; DD-r²SCAN, which is r²SCAN with a share of 1/ε∞ = 0.225 of unscreened exact exchange; the middle-range hybrid HISS; or plain r²SCAN, whose gap is too narrow. The cell has 120 sites, on r²SCAN's lattice, with one mean-value k-point and smooth cutoffs centred on 510 eV (HSE06 and HISS) and 540 eV (DD-r²SCAN and r²SCAN). Each charge's start came from a search of many sites, shapes and spins in r²SCAN and HSE06, on an earlier build. HSE06 relaxed those starts. To find two states that a downhill path joins, one charge's structure is then given the other charge and relaxed. Each method relaxed both states at those spins, and followed each along the line through the minima, with closed shells kept unpolarised. Lower electronic states were searched for at both minima's structures, and not at the other points. The points take a looser SCF tolerance than the default, which moved a test's energy by under 0.2 meV. Where the carrier leaves its orbital on the defect, the difference of the two curves is extended as a straight line. Levels have Kumagai and Oba's correction (Phys. Rev. B 89, 195205), and count from that method's own band edges. The ions beyond the cell are added, as a second vibration that a point charge displaces, to the relaxation energies, Huang–Rhys factors, light, barriers and cross-sections. Cross-sections follow Alkauskas, Yan and Van de Walle (Phys. Rev. B 90, 075202), on each method's anharmonic curves. All take HSE06's electron–phonon coupling with the bands within 26 meV of the edge, uncorrected for the cell's charge, and a point charge's Sommerfeld factor at HSE06's harmonic mean mass. That analysis is by our own code. There is no spin–orbit coupling, dispersion term, vibrational entropy or narrowing of the gap by vibrations.", "lab_check": {"result": "This kind missed most of the marks that were set before it was compared with measurements. Only its levels passed. The figures are HSE06's, mostly for Si, Ge and GaN, and no gate oxide or silicon nitride was checked.", "levels": "Passed in HSE06 and DD-r²SCAN, and missed in the other two. 55 of 57 were found, and missed by 0.13 eV on average (10% of the gap), and by up to 0.67. DD-r²SCAN's missed by 0.13, HISS's by 0.18 and r²SCAN's by 0.28. Differences within a host missed by 0.14 eV, which is 90% of their mean size, though those over 0.2 eV had the right sign in 93% of pairs. The only three in oxides (Ga₂O₃ and ZnO) were all about 0.4 eV too shallow (34 to 71% of their depth). HSE06's gaps of GaN and AlN are 8% too narrow, and the other hybrids' 5 to 16% too wide. Oxides' gaps may be further off.", "relaxation_energies": "Missed. 20 were too large by 0.17 eV on average (53% of the measured mean), as an offset and not a factor, and the other hybrids' were larger still. In GaN about 0.07 eV of that comes from how the measured ones are defined. Changes within a host were good to 28%, and those over 0.1 eV had the right sign in 96% of pairs. Ten phonon energies were 37% too low, largely as they leave out the ions beyond the cell.", "light": "Missed. All 16 energies were too low, by 0.45 eV on average (17%; DD-r²SCAN's missed by 12% and HISS's by 11%) and by up to 1.3 in ZnO, though changes over 0.2 eV within a host all had the right sign. Ten widths in GaN were within 11% on average, but their order was unreliable.", "cross_sections": "Missed badly. 30 of 44 got a value. The 16 that release under three times their relaxation energy were off by a median factor of 10, and by up to 10⁵. The other 14 were off by a median factor of about 6,000, and by up to 10¹⁰ or more, nearly all too low, as were all 7 at attractive centres.", "barriers": "Missed. The cross-sections' own had a value for only 11, which missed by 0.02 eV on average, or as much as their size. Of the 16 classical barriers on the curves, 8 were under 0.1 eV, and the rest were 0.12 to 2.3 eV. So a high barrier or a small cross-section here doesn't show that the real capture is slow."}, "known_error": "A random sample, of 69 levels of 25 defects, was repeated in HSE06 in a cell about twice as large, at one k-point. In gaps over 2 eV the levels moved by 0.3% of the gap on average, the relaxation energies by 1.5% of their mean and the barriers by 5% of theirs. In narrower gaps those were 1.3%, 7% and 27%, the last mostly in a few cases. Cross-sections typically moved under twofold, but at worst by over 10⁵ (in Ge). By the later, fuller set of those repeats, about one in nine distances between the minima, and one in seven Huang–Rhys factors, moved by 10% or more. Searching 26 crossings in all coordinates changed their barriers by about 20% of their mean, and lowered 5 by over 0.1 eV. In a small cell, VASP's HSE06 repeated 172 sums of the two relaxation energies to 0.3% of their mean in the wider gaps, and to 0.5% in the narrower. In one more it ended in another electronic state, and was 55% higher. A barrier that rests on an extended curve is rough. Searching 61 defects again, with three times the random moves, found a lower state at 7 of their 183 stable charges (4%).", "definitions": "Q is the mass-weighted distance along the straight line from the higher charge's minimum (x = 0) to the lower's (x = 1). A charge's relaxation energy is its energy at the other's structure above its own minimum. Its phonon energy is from the cell's curvature along Q about that minimum, and its Huang–Rhys factor counts the phonons in its relaxation. A barrier on the curves is the least classical energy at which the two states meet, with the carrier at its band's edge. Tunnelling or a crossing off the line can make a real activation energy far lower, and a repulsive centre's field adds to it. Marcus's is (released − λ)²/4λ, for the mean relaxation energy λ, where the two are within twofold. A capture is inverted if it releases more than the final charge's relaxation energy. Light's energies are vertical ones, between the level and that band's edge. They're given where they lie in the gap and both charges keep the carrier on the defect, and don't show that it glows. A width is at half height, for a Gaussian. It takes one vibration along the line for all those in the cell, and so is narrower than they would give wherever soft and stiff ones both take part. A cross-section is for direct capture by many phonons alone, into one final structure, and is the coefficient over √(3kT/m), with the density-of-states mass. It leaves out capture through excited or hydrogen-like states, other vibrations, Auger capture and light, so a real one can be far larger. The carrier is taken to be in its band, though many oxides trap holes by themselves. A host's atom between the sites, with an empty site beside it, has sometimes just swung aside by about 1 Å, with its bonds whole. A small v is a vacancy.", "notes_with_values_in_HSE06_unless_they_name_another_method": ["In this host HSE06 traps a hole with no defect, about 0.29 eV from its band's edge. So a defect binds one only by as much as its level is deeper than that.", "Some of these results are doubtful; see the notes after them."], "band_gap_eV": {"HSE06": 5.24, "DD-r²SCAN": 6.03, "HISS": 5.89, "r²SCAN": 4.23}, "level_above_valence_band_eV": {"HSE06": 1.58, "DD-r²SCAN": 2.17, "HISS": 2.16, "r²SCAN": 1.01}, "distance_between_the_minima_u½Å": {"HSE06": 4.12, "DD-r²SCAN": 3.98, "HISS": 3.99, "r²SCAN": 3.7}, "longest_move_of_an_atom_Å": {"HSE06": 0.2, "DD-r²SCAN": 0.19, "HISS": 0.19, "r²SCAN": 0.19}, "part_of_each_relaxation_energy_from_ions_beyond_the_cell_eV": 0.31, "states": [{"charge": -1, "net_spin_μB": 1, "structure_in_HSE06": "One O lies between the sites, with 6 O at 2.45 to 2.63 Å and 6 La at 2.65 to 2.69 Å. Only an atom's twelve nearest neighbours are counted, and others may be as near as the last.", "relaxation_is_a_rough_one_from_an_extended_curve_in": "r²SCAN", "relaxation_energy_eV": {"HSE06": 1.17, "DD-r²SCAN": 1.26, "HISS": 1.34, "r²SCAN": 0.94}, "phonon_energy_meV": {"HSE06": 22, "DD-r²SCAN": 23, "HISS": 24, "r²SCAN": 21}, "Huang_Rhys_factor": {"HSE06": 45.0, "DD-r²SCAN": 46.0, "HISS": 48.0, "r²SCAN": 35.0}}, {"charge": -2, "net_spin_μB": 0, "structure_in_HSE06": "One O lies between the sites, with 6 La at 2.58 to 2.59 Å and 6 O at 2.64 Å. Only an atom's twelve nearest neighbours are counted, and others may be as near as the last.", "relaxation_energy_eV": {"HSE06": 1.36, "DD-r²SCAN": 1.4, "HISS": 1.45, "r²SCAN": 1.19}, "phonon_energy_meV": {"HSE06": 23, "DD-r²SCAN": 24, "HISS": 25, "r²SCAN": 23}, "Huang_Rhys_factor": {"HSE06": 51.0, "DD-r²SCAN": 50.0, "HISS": 51.0, "r²SCAN": 43.0}}], "electron_capture": {"reaction": "O_i(-1) + e⁻ → O_i(-2)", "centre": "repulsive", "energy_released_eV": {"HSE06": 3.66, "DD-r²SCAN": 3.86, "HISS": 3.73, "r²SCAN": 3.21}, "Marcus's_barrier_eV": {"HSE06": 1.13, "DD-r²SCAN": 1.2, "HISS": 0.98, "r²SCAN": 1.09}, "emitted_light_eV": {"HSE06": 2.3, "DD-r²SCAN": 2.47, "HISS": 2.28, "r²SCAN": 2.03}, "its_width_at_0_K_eV": {"HSE06": 0.5, "DD-r²SCAN": 0.51, "HISS": 0.52, "r²SCAN": 0.48}, "absorbed_light_that_frees_the_carrier_eV": {"HSE06": 4.83, "DD-r²SCAN": 5.13, "HISS": 5.07}, "doubts_on_the_cross_section": "The coupling along the line is very weak, as it is where symmetry forbids it, so other vibrations, or a band just past the edge, may carry the capture.", "direct_multiphonon_cross_section_at_300_K_cm²": {"HSE06": "under 1e-24", "DD-r²SCAN": "under 1e-24", "HISS": "under 1e-24", "r²SCAN": "under 1e-24"}, "in_HSE06": {"coupling_eV_per_u½Å": 0.0003, "coupling_taken_at": "O_i(-1)", "Sommerfeld_factor_at_300_K": 0.052}}, "hole_capture": {"reaction": "O_i(-2) + h⁺ → O_i(-1)", "centre": "attractive", "energy_released_eV": {"HSE06": 1.58, "DD-r²SCAN": 2.17, "HISS": 2.16, "r²SCAN": 1.01}, "barrier_rests_on_an_extended_curve_in": "HSE06, DD-r²SCAN, HISS and r²SCAN", "barrier_on_the_curves_eV": {"HSE06": 0.03, "r²SCAN": 0.0}, "Marcus's_barrier_eV": {"HSE06": 0.02, "DD-r²SCAN": 0.13, "HISS": 0.11, "r²SCAN": 0.0}, "emitted_light_eV": {"HSE06": 0.41, "DD-r²SCAN": 0.9, "HISS": 0.82}, "absorbed_light_that_frees_the_carrier_eV": {"HSE06": 2.94, "DD-r²SCAN": 3.57, "HISS": 3.61, "r²SCAN": 2.2}, "doubts_on_the_cross_section": "With the coupling at O_i(-2) instead, HSE06 gives 7.6e-19 cm², though that coupling may be another orbital's. A value over 1.9e-14 cm² passes what s-wave scattering allows at 300 K, so it only shows that the capture is very fast.", "direct_multiphonon_cross_section_at_300_K_cm²": {"HSE06": 1.9e-14, "DD-r²SCAN": 4.2e-16, "HISS": 1.1e-15, "r²SCAN": 4e-14}, "its_range_among_the_hybrids_in_decades": 1.7, "in_HSE06": {"coupling_eV_per_u½Å": 0.0063, "coupling_taken_at": "O_i(-1)", "Sommerfeld_factor_at_300_K": 17.0, "coefficient_at_300_K_cm³_per_s": 1.5e-07, "cross_section_cm²": {"150 K": 2.7e-14, "450 K": 1.5e-14}, "its_activation_energy_near_300_K_eV": -0.01}}, "agreement_between_methods": {"the_level_lies": {"in the gap's lower half": "HSE06, DD-r²SCAN, HISS and r²SCAN"}, "the_lower_barrier_on_the_curves_is": {"the hole's": "HSE06, DD-r²SCAN, HISS and r²SCAN"}, "the_electron's_capture_is": {"inverted": "HSE06, DD-r²SCAN, HISS and r²SCAN"}, "the_hole's_capture_is": {"inverted": "HSE06, DD-r²SCAN, HISS and r²SCAN"}, "range_of_λ_among_the_hybrids_as_percent_of_its_mean": 10}, "atoms_in_HSE06": {"orbital_that_takes_the_carrier": "By Löwdin's projections at x = 0.5 and one k-point, which can make like atoms differ, it has 62% on O1 (mostly p), 9% on O2 (mostly p) and 8% on O3 (mostly p), and 2% on the half of the atoms that is furthest from the defect.", "bonds_and_near_distances_that_change_most_Å_from_-1_to_-2": ["O14–La6 2.830 → 2.981", "La5–O13 2.831 → 2.981", "La4–O12 2.810 → 2.956", "La2–O10 2.811 → 2.956", "La3–O11 2.811 → 2.950", "O9–La1 2.812 → 2.950"], "columns": "atom | place at x = 0, in Å from the defect's middle | move to x = 1, in Å | moments at x = 0 and 1, in μB | Bader charges likewise", "nearest_atoms": ["O1 | 0.00 0.00 0.00 | -0.01 0.00 -0.01 | 0.71 0.00 | -0.90 -1.37", "O2 | 1.99 -1.15 0.85 | 0.12 -0.08 0.14 | 0.11 0.00 | -1.34 -1.39", "O3 | -2.01 1.15 -0.87 | -0.12 0.08 -0.14 | 0.10 0.00 | -1.34 -1.39", "O4 | -0.01 -2.42 -1.00 | 0.00 -0.02 -0.01 | 0.01 0.00 | -1.39 -1.39", "O5 | -0.01 2.43 0.98 | 0.00 0.02 0.02 | 0.01 0.00 | -1.39 -1.39", "O6 | 2.09 1.23 -1.00 | 0.02 0.00 0.00 | 0.01 0.00 | -1.39 -1.39", "O7 | -2.11 -1.22 0.98 | -0.02 -0.01 0.00 | 0.01 0.00 | -1.39 -1.39", "La1 | 1.90 1.14 1.46 | -0.05 -0.07 -0.03 | 0.00 0.00 | 2.14 2.13", "La2 | -0.03 -2.21 1.46 | 0.02 0.07 -0.04 | 0.00 0.00 | 2.14 2.13", "La3 | -1.91 -1.13 -1.48 | 0.05 0.07 0.03 | 0.00 0.00 | 2.14 2.13", "La4 | 0.01 2.22 -1.48 | -0.02 -0.07 0.03 | 0.00 0.00 | 2.14 2.13", "La5 | 1.90 -1.09 -1.55 | -0.05 0.03 0.11 | 0.01 0.00 | 2.14 2.13", "La6 | -1.91 1.10 1.54 | 0.05 -0.03 -0.11 | 0.01 0.00 | 2.15 2.13", "O8 | -0.01 0.01 3.09 | 0.00 -0.01 -0.03 | 0.00 0.00 | -1.47 -1.47", "O9 | 3.92 -0.01 3.03 | 0.10 0.00 0.07 | 0.00 0.00 | -1.47 -1.47", "O10 | 1.98 -3.39 3.04 | 0.03 -0.10 0.08 | 0.00 0.00 | -1.47 -1.47", "O11 | -3.94 0.02 -3.05 | -0.10 0.00 -0.07 | 0.00 0.00 | -1.47 -1.47", "O12 | -2.00 3.39 -3.06 | -0.03 0.10 -0.08 | 0.00 0.00 | -1.47 -1.47", "O13 | 2.00 -3.43 -3.14 | -0.01 -0.08 0.00 | 0.00 0.00 | -1.47 -1.47", "O14 | -2.01 3.44 3.12 | 0.01 0.08 0.00 | 0.00 0.00 | -1.47 -1.47"]}, "curves_in_HSE06": {"columns": "x | Q in u½Å | the cell's energy in eV above its own minimum, of O_i(-1) | of O_i(-2). Brackets mark a point that the curve leaves out, as one charge's electrons are changing their state there or before it, and a dash one that wasn't obtained.", "points": ["-1.62 | -6.67 | 2.605 | (7.028)", "-1.20 | -4.93 | 1.405 | 5.013", "-0.79 | -3.25 | 0.605 | 3.346", "-0.39 | -1.61 | 0.145 | 2.025", "0.00 | 0.00 | 0.000 | 1.053", "0.50 | 2.06 | 0.229 | 0.265", "0.75 | 3.09 | 0.503 | 0.067", "1.00 | 4.12 | (0.863) | 0.000", "1.36 | 5.62 | (1.406) | 0.141", "1.75 | 7.20 | – | 0.602", "2.14 | 8.81 | – | 1.403", "2.55 | 10.49 | – | 2.603"]}, "host_crystal": {"primitive_cell_Å": ["3.9352 0.0000 0.0000", "-1.9676 3.4080 0.0000", "0.0000 0.0000 6.1270"], "supercell_matrix": [[2, 4, 0], [2, -2, 0], [-1, -2, -2]], "nearest_image_Å": 13.6, "means_over_directions_in_r²SCAN": {"optical_permittivity": 4.45, "static_permittivity": 26.2, "mean_longitudinal_optical_phonon_meV": 64}, "masses_of_one_band_and_valley_in_HSE06": {"electron": {"density_of_states": 1.0, "harmonic_mean": 1.0}, "hole": {"density_of_states": 2.3, "harmonic_mean": 1.9}}}, "notes_on_the_results": {"notes_with_values_in_HSE06_unless_they_name_another_method": ["O_i(-1) is never the lowest charge (a negative U), by at least 0.69 eV: 0 and -2 are equal at 2.27 eV from the valence band's edge.", "In HSE06, DD-r²SCAN and HISS the carrier changes its orbital on the defect between the minima. The curves keep to one orbital, so barriers beyond that change are less sure."]}, "run_times": ["HSE06 relaxation and search for lower electronic states in our DFT code, 3 runs (121 atoms): 24 to 43 s each on one H100.", "HSE06 in our DFT code: both charges' relaxations, the points of both curves, and the searches for lower electronic states (121 atoms): 232 s on one H100.", "HSE06 relaxation of the perfect supercell, and band edges in the primitive cell, in our DFT code (120 atoms): 19 s on one H200.", "HSE06 electron–phonon couplings with the band edges in our DFT code (121 atoms): 220 s on one H100.", "DD-r²SCAN in our DFT code: both charges' relaxations, the points of both curves, and the searches for lower electronic states (121 atoms): 288 s on one H100.", "DD-r²SCAN relaxation of the perfect supercell, and band edges in the primitive cell, in our DFT code (120 atoms): 19 s on one H200.", "HISS in our DFT code: both charges' relaxations, the points of both curves, and the searches for lower electronic states (121 atoms): 361 s on one H100.", "HISS relaxation of the perfect supercell, and band edges in the primitive cell, in our DFT code (120 atoms): 31 s on one H200.", "r²SCAN in our DFT code: both charges' relaxations, the points of both curves, and the searches for lower electronic states (121 atoms): 1,258 s on 32 vCPUs (AMD EPYC 9755).", "r²SCAN relaxation of the perfect supercell, and band edges in the primitive cell, in our DFT code (120 atoms): 18 s on 32 vCPUs (AMD EPYC)."]}